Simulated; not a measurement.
{"formula": "Ca4As2S", "space_group": "I-42d", "property": "effective masses", "method": {"name": "r²SCAN without spin–orbit coupling or phonons, as the bare bands' conductivity masses, averaged over each edge's carriers at 300 K", "program": "The DFT code and BoltzTraP2 26.3.1", "known_error": "In our tests against HSE06 with spin–orbit coupling, r²SCAN's mean masses were 8% off for the electrons of 12 semiconductors and 13% off for the holes of nine, which were mostly too light."}, "notes": ["A carrier's mass is the harmonic mean over directions.", "The distance to the next band is the least at one k-point, among the states within 0.1 eV of the edge.", "Spin–orbit coupling splits a degenerate valence top, and can make the holes' density-of-states mass lighter.", "The remaining notes are on the crystal's structure and ground state.", "The gap in r²SCAN is typically 20 to 30% too narrow, by our tests."], "structure": {"cell": {"a": 8.803, "c": 8.877}, "sites": [["Ca", "16e", 0.0694, 0.1849, 0.3102], ["As", "8d", 0.3679, 0.25, 0.125], ["S", "4a", 0, 0, 0]], "relaxed_in": "r²SCAN", "starting_structure": "a calculated one from the Alexandria database"}, "values": {"electron_mass_mₑ": 1.5, "electron_masses_by_direction_mₑ": {"in the ab plane": 3.2, "along c": 0.73}, "electron_density_of_states_mass_mₑ": 3.7, "effective_density_of_conduction_states_at_300_K_per_cm3": 1.8e+20, "conduction_bottom_at": "Γ", "distance_to_the_next_conduction_band_eV": 0.0, "hole_mass_mₑ": 0.62, "hole_masses_by_direction_mₑ": {"in the ab plane": 0.55, "along c": 0.85}, "hole_density_of_states_mass_mₑ": 1.1, "effective_density_of_valence_states_at_300_K_per_cm3": 2.8e+19, "valence_top_at": "Γ", "distance_to_the_next_valence_band_eV": 0.0}, "ground_state": {"method": "r²SCAN", "program": "dft", "energy_above_hull_meV_per_atom": 17, "magnetic_order": "none"}, "notes_on_the_results": {"notes": ["Two bands meet at the valence top."]}, "run_times": {"this_property": ["r²SCAN single point with band energies (14 atoms, 3×3×3 k-mesh, bands at 27 k-points): 22 s on 4 vCPUs (AMD EPYC).", "r²SCAN single point with band energies, 5 runs (14 atoms, 3×3×3 k-mesh): from 19 s (bands at 151 k-points) to 36 s (bands at 320 k-points) on 16 vCPUs (AMD EPYC), summing to 2.5 min.", "BoltzTraP2, band interpolation and Boltzmann transport (14 atoms, 9 bands, 541 irreducible k-points): 18 s on 4 vCPUs (AMD EPYC).", "Together these used 43 vCPU-minutes."]}}